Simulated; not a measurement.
{"formula": "Sr9Sn3O2", "space_group": "P-3m1", "property": "elastic stiffness", "method": {"name": "r²SCAN, from the stresses under strains of about 1% with the atoms relaxed, at 0 K", "program": "dft", "known_error": "In our tests of r²SCAN on semiconductors and insulators without moments, the bulk modulus was typically 6% from the measured one (167 crystals), and the shear modulus 4%, mostly too high (57)."}, "notes": ["The constants are the independent ones, in Voigt's notation, with x along a and y in the plane of a and b.", "The first three moduli are a polycrystal's, as Hill's means of Reuss's and Voigt's bounds, and they give the sound speeds and the Debye temperature. The hydrostatic bulk modulus is a single crystal's, in the limit of zero pressure. The minimum conductivity is Cahill's estimate of what vibrations alone would carry in the same solid fully disordered, at high temperature, and isn't the crystal's.", "An elastically stable crystal can still have unstable vibrations.", "The values leave out spin–orbit coupling."], "caution": "The crystal's structure or ground state is in some doubt; see the notes after the results.", "structure": {"cell": {"a": 7.385, "c": 9.053}, "sites": [["Sr", "3e", 0.5, 0, 0], ["Sr", "6i", 0.1709, 0.8291, 0.327], ["Sn", "1a", 0, 0, 0], ["Sn", "2d", "1/3", "2/3", 0.6682], ["O", "2d", "1/3", "2/3", 0.1629]], "relaxed_in": "r²SCAN", "starting_structure": "a calculated one from the Alexandria database"}, "values": {"bulk_modulus_GPa": 38.5, "shear_modulus_GPa": 32.4, "young_modulus_GPa": 76.0, "poisson_ratio": 0.17, "elastically_stable": true, "elastic_constants_GPa": {"C11": 83.7, "C12": 17.0, "C13": 15.1, "C33": 84.6, "C44": 30.6, "C14": -2.9}, "density_g_per_cm3": 4.57, "hydrostatic_bulk_modulus_GPa": 38.5, "bulk_modulus_bounds_GPa": [38.5, 38.5], "shear_modulus_bounds_GPa": [32.3, 32.6], "universal_anisotropy_index": 0.04, "bulk_over_shear_modulus": 1.19, "young_moduli_along_x_y_z_GPa": [78.1, 78.1, 80.1], "linear_compressibilities_along_x_y_z_per_TPa": [8.62, 8.62, 8.74], "longitudinal_sound_speed_km_per_s": 4.23, "transverse_sound_speed_km_per_s": 2.66, "mean_sound_speed_km_per_s": 2.93, "debye_temperature_K": 279, "minimum_lattice_thermal_conductivity_W_per_m_K": 0.54}, "ground_state": {"method": "r²SCAN", "program": "dft", "energy_above_hull_meV_per_atom": 49, "magnetic_order": "none"}, "notes_on_the_results": {"notes": ["The remaining notes are on the crystal's structure and ground state.", "In r²SCAN, a gap as narrow as this crystal's is often half the real one, or less."]}, "run_times": {"this_property": ["r²SCAN relaxation in a fixed cell for the elastic constants, 4 runs (14 atoms, 648 k-points): from 2.4 min (5 steps) to 4.1 min (7 steps) on 16 vCPUs (AMD EPYC), summing to 14 min."]}}